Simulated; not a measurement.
{"formula": "La2MnO2Se2", "space_group": "Cmc2_1", "property": "band gap", "method": {"name": "HSE06, without phonons or spin–orbit coupling", "program": "dft", "known_error": "In our tests on 44 magnetic insulators of 3d metals, HSE06 missed the measured gap, mostly an edge of absorption, by 0.7 eV on average, and was usually too wide."}, "notes": ["Excitations within a partly filled d shell can absorb light far below this gap.", "Coordinates of k are in the reciprocal axes of the conventional cell.", "The remaining notes are on the crystal's structure and ground state.", "r²SCAN can choose the wrong magnetic order, or give one to a crystal that really has none."], "values": {"band_gap_eV": 2.69, "gap_type": "direct", "valence_top_at": "Γ", "conduction_bottom_at": "Γ", "least_direct_gap_eV": 2.69}, "structure": {"cell": {"a": 4.017, "b": 16.494, "c": 17.57}, "sites": [["La", "4a", 0, 0.0742, 0], ["La", "4a", 0, 0.0768, 0.3275], ["La", "4a", 0, 0.2258, 0.8224], ["La", "4a", 0, 0.2334, 0.5036], ["Mn", "4a", 0, 0.3645, 0.6644], ["Mn", "4a", 0, 0.4132, 0.136], ["O", "4a", 0, 0.2083, 0.9587], ["O", "4a", 0, 0.2115, 0.3682], ["O", "4a", 0, 0.3684, 0.776], ["O", "4a", 0, 0.3709, 0.553], ["Se", "4a", 0, 0.003, 0.1656], ["Se", "4a", 0, 0.2634, 0.1645], ["Se", "4a", 0, 0.4177, 0.9885], ["Se", "4a", 0, 0.4242, 0.3515]], "relaxed_in": "r²SCAN", "starting_structure": "a calculated one from the Materials Project"}, "ground_state": {"method": "r²SCAN", "program": "dft", "energy_above_hull_meV_per_atom": 18, "band_gap_eV": 1.78, "magnetic_order": "antiferromagnetic"}, "notes_on_the_results": {"notes": ["The valence bands are as high at the zone-boundary point k = (0, 0, 0.5), to within 0.01 eV.", "The remaining notes are on the crystal's structure and ground state.", "The crystal's relaxation began in space group Cc with 28 atoms in the primitive cell, and ended within 0.03 Å of the higher symmetry of space group Cmc2_1.", "The crystal lies 18 meV per atom above another structure of this formula, one built by analogy with a form of Ce₂MnO₂Se₂, in space group P-4m2."]}, "run_times": {"this_property": ["HSE06 single point with band energies (28 atoms, 12 k-points, bands at 6 k-points, spin-polarised): 1.9 min on 32 vCPUs (AMD EPYC)."]}}